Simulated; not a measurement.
{"formula": "NaGdSe2", "space_group": "R-3m", "property": "electric field gradients and quadrupole couplings", "method": {"name": "r²SCAN+rVV10", "program": "dft", "known_error": "In our tests on 74 crystals, none a known magnet or with a U, 83 quadrupole couplings lay typically 10% from the measured ones, but small ones can be far off, and in four salts with nearly degenerate d orbitals Fe's Mössbauer splittings were mostly 1.6 to 3 times too large."}, "notes": ["The gradients are for atoms at rest. Vzz is the tensor's principal value of largest size. A coupling is the size of eQVzz/h, for the isotope's tabulated quadrupole moment Q (Stone, IAEA, INDC(NDS)-0833, 2021).", "Spin–orbit coupling is left out, which can move the gradients at and beside Gd. In our tests it moved some heavy elements' by next to nothing, and Bi's in Bi₂Se₃ by over half.", "The gradient at Gd is less sure than the known error says: in our tests on three metals, Gd's was 0.4 to 1.6 times the measured one.", "The gradients are those of the magnetic state, whose order, uneven filling of the orbitals or slight distortion can give a site a gradient or an asymmetry that the structure's symmetry forbids. Where it makes a site's atoms differ, the largest is given. An NQR line leaves out the hyperfine field of that order, which would split it.", "The remaining notes are on the crystal's structure and ground state.", "The gap in r²SCAN+rVV10 is typically 20 to 30% too narrow, by our tests.", "r²SCAN+rVV10 can choose the wrong magnetic order, or give one to a crystal that really has none."], "structure": {"cell": {"a": 4.155, "c": 20.582}, "sites": [["Na", "3a", 0, 0, 0], ["Gd", "3b", 0, 0, 0.5], ["Se", "6c", 0, 0, 0.2451]], "relaxed_in": "r²SCAN+rVV10", "starting_structure": "a calculated one from the Materials Project"}, "values": {"sites": {"Na": {"Vzz_1e21_V_per_m2": -0.069, "asymmetry": 0.01, "Vzz_axis": "along c", "isotope": "23Na", "quadrupole_coupling_size_MHz": 0.175, "highest_NQR_line_MHz": 0.087}, "Gd": {"Vzz_1e21_V_per_m2": 1.95, "asymmetry": 0.03, "isotope": "155Gd", "quadrupole_coupling_size_MHz": 59.8, "highest_NQR_line_MHz": 29.9}, "Se": {"Vzz_1e21_V_per_m2": 0.013, "asymmetry": 0.3}}}, "ground_state": {"method": "r²SCAN+rVV10", "program": "dft", "energy_above_hull_meV_per_atom": 0, "magnetic_order": "antiferromagnetic"}, "run_times": {"this_property": ["r²SCAN+rVV10 single point with electric field gradients (8 atoms, 196 k-points, spin-polarised): 16 s on 16 vCPUs (AMD EPYC)."]}}